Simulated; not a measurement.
{"formula": "Dy3WO6(BO3)", "space_group": "P6_3", "property": "lattice thermal conductivity", "of": {"temperature_K": 600}, "method": {"name": "the phonons' Boltzmann equation with three-phonon, four-phonon and isotope scattering, and wave-like tunnelling between branches, on forces from r²SCAN", "program": "Our DFT code, phono3py 4.13 and FourPhonon 1.3, with our own scripts for the force constants", "known_error": "In our test of r²SCAN near 300 K on 7 crystals with such strongly damped phonons, it was typically a factor of 1.4 from the measured value, and mostly too low."}, "notes": ["The crystal is taken as perfectly ordered, and any mixing of its elements on one kind of site, as in a solid solution, would usually lower the conductivity, and greatly if their masses differ widely.", "The conductivity is a mean over directions, for the perfect lattice as it is at 0 K, whether or not that survives to this temperature.", "The force constants were fitted to the forces in 50 randomly displaced supercells, with Born charges found by perturbation theory in our DFT code with r²SCAN.", "The strongest bonds set the cubic forces' share, which says little of a loosely held atom.", "The carriers' medians are weighted by the heat that each mode carries, and that of the free path needn't be the product of the other two. These medians follow whichever modes still carry the heat, so more scattering can raise them.", "Branches are counted from the lowest at each wavevector.", "The phonons' mesh has 225 wavevectors, and a listed mode's share of the heat is that of all its equivalent wavevectors together. The modes nearest Γ also stand for the longer waves that the mesh misses, so their shares, and those of the lowest frequencies, depend on the mesh.", "Tunnelling between branches is in the conductivity, and is left out of the shares of the heat and of the medians.", "The 4f levels of Dy, which scatter phonons and hold heat in a real crystal, are left out.", "An element's sites are numbered in the order in which the structure lists them.", "Wavevectors q are in the reciprocal axes of the conventional cell.", "Our tests of these vibrations against measurement had no crystal with a partly filled 4f shell in the core.", "The values leave out spin–orbit coupling.", "The remaining notes are on the crystal's structure and ground state.", "Dy is calculated as trivalent, with its 4f electrons held in the core, so their moment and levels are left out. Its PAW file is pslibrary's, regenerated with an added f projector that was set by agreement with VASP.", "The gap in r²SCAN is usually too narrow, but the 4f levels that are left out, above all Pr's and Tb's, can really lie inside a wide gap, and make the real one narrower still.", "The ground state's values with spin–orbit coupling are our DFT code's without it, plus the changes that VASP finds in r²SCAN, since our DFT code can't add it with our PAW files that hold 4f electrons in the core."], "caution": "Some of these results are doubtful; see the notes after them.", "values": {"conductivity_W_per_m_K": 1.7, "conductivity_by_axis_W_per_m_K": {"a": 1.5, "b": 1.5, "c": 2.0}, "isotopically_pure_conductivity_W_per_m_K": 1.7, "conductivity_in_100_nm_grains_W_per_m_K": 1.5, "conductivity_by_axis_within_one_100_nm_grain_W_per_m_K": {"a": 1.4, "b": 1.4, "c": 1.7}, "frequency_below_which_heat_is_carried_in_100_nm_grains_cm-1": {"50%": 54, "90%": 313}, "percent_of_heat_by_the_lowest_three_branches_in_100_nm_grains": 71, "lattice_thermal_diffusivity_mm2_per_s": 0.53, "isochoric_heat_capacity_MJ_per_m3_K": 3.16, "heat_carriers": {"median_free_path_nm": 11, "median_speed_km_per_s": 2.6, "median_lifetime_ps": 3.5, "percent_of_heat_capacity_that_carries_half_the_heat": 0.53}, "frequency_below_which_heat_is_carried_cm-1": {"50%": 47, "90%": 260}, "percent_of_heat_by_frequency_cm-1": {"0 to 50": 53, "50 to 100": 28, "100 to 150": 5, "150 to 200": 2, "200 to 250": 1, "250 to 300": 1, "300 to 350": 2, "350 to 400": 1, "400 to 450": 1, "450 to 500": 0, "over 500": 5}, "percent_of_heat_by_branch": {"1": 22, "2": 35, "3": 19, "4": 2, "5": 2, "6": 1, "7 to 84": 19}, "modes_that_carry_the_most_heat": [{"branch": 2, "at": "q = (1/5, 0, 1/9)", "equivalent_wavevectors": 12, "frequency_cm-1": 34, "speed_km_per_s": 2.8, "lifetime_ps": 16, "percent_of_heat": 12.5}, {"branch": 2, "at": "q = (1/5, 0, 0)", "equivalent_wavevectors": 6, "frequency_cm-1": 27, "speed_km_per_s": 2.8, "lifetime_ps": 12, "percent_of_heat": 5.9}, {"branch": 1, "at": "q = (1/5, 0, 1/9)", "equivalent_wavevectors": 12, "frequency_cm-1": 32, "speed_km_per_s": 2.8, "lifetime_ps": 7.8, "percent_of_heat": 5.8}, {"branch": 3, "at": "q = (0, 0, 1/9)", "equivalent_wavevectors": 2, "frequency_cm-1": 38, "speed_km_per_s": 5.4, "lifetime_ps": 12, "percent_of_heat": 5.4}, {"branch": 3, "at": "q = (1/5, 0, 1/9)", "equivalent_wavevectors": 12, "frequency_cm-1": 57, "speed_km_per_s": 4.4, "lifetime_ps": 2.4, "percent_of_heat": 4.7}, {"branch": 1, "at": "q = (1/5, 0, 0)", "equivalent_wavevectors": 6, "frequency_cm-1": 25, "speed_km_per_s": 2.7, "lifetime_ps": 9.8, "percent_of_heat": 4.6}, {"branch": 3, "at": "q = (1/5, 0, 0)", "equivalent_wavevectors": 6, "frequency_cm-1": 46, "speed_km_per_s": 4.7, "lifetime_ps": 3.3, "percent_of_heat": 4.4}, {"branch": 2, "at": "q = (1/5, 0, 2/9)", "equivalent_wavevectors": 12, "frequency_cm-1": 47, "speed_km_per_s": 2.5, "lifetime_ps": 5.2, "percent_of_heat": 2.6}], "heat_capacity_weighted_anharmonic_linewidth_percent_of_frequency": 5.4, "cubic_forces_at_classical_thermal_displacements_percent_of_harmonic": 20, "four_phonon_percent_of_heat_carrying_phonons_scattering": 11, "tunnelling_percent_of_conductivity": 37}, "structure": {"cell": {"a": 8.443, "c": 5.335}, "sites": [["Dy", "6c", 0.083, 0.358, 0], ["W", "2b", "1/3", "2/3", 0.458], ["B", "2a", 0, 0, 0.3348], ["O", "6c", 0.0543, 0.182, 0.3444], ["O", "6c", 0.1328, 0.6183, 0.2234], ["O", "6c", 0.1974, 0.7321, 0.6661]], "relaxed_in": "r²SCAN", "starting_structure": "a calculated one from the Materials Project"}, "ground_state": {"method": "r²SCAN", "program": "our DFT code", "energy_above_hull_meV_per_atom": 9, "magnetic_order_without_4f_moments": "none"}, "notes_on_the_results": {"notes": ["The conductivity would be 8% higher without four-phonon scattering, and unchanged in the relaxation-time approximation.", "Our own correction for the longest sound waves, which phono3py's mesh samples poorly, gives 11% of the conductivity.", "The grains' walls are taken to scatter every phonon. The conductivity in grains includes 0.62 W/(m K) of tunnelling, which was calculated again with the walls' scattering added to the modes' widths. The values by axis within one grain include tunnelling.", "Tunnelling isn't calculated again for the mean values without four-phonon scattering and with one isotope of each element, but is held at 0.62 W/(m K).", "By the fitted force constants, the lowest optical mode at Γ is 93 cm⁻¹, moving the atoms mostly perpendicular to c, with 82% of its kinetic energy on Dy and 17% on O (11% on O3); and the lowest mode of the waves that double the cell, at M, is 54 cm⁻¹, with 60% of its kinetic energy on Dy, 26% on O (15% on O1) and 11% on W. A mode can be low because its atoms are heavy, so these shares needn't show which atom is held most loosely.", "At 600 K its phonons are strongly damped. Heat then also shifts their frequencies, which is left out, and can change the value by a third or more.", "A separate calculation of its harmonic spectrum, by frozen waves, found no imaginary mode at its own wavevectors."]}, "run_times": {"this_property": ["Drawing of randomly displaced supercells: 3 s on 4 vCPUs (AMD EPYC).", "Our DFT code, r²SCAN single point, 54 runs: from 9 s (84 atoms, 4 k-points) to 53 s (140 atoms, 2×2×2 k-mesh) on 16 vCPUs (AMD EPYC), summing to 17 min.", "Our DFT code, r²SCAN DFPT permittivity and Born charges with their ground state (28 atoms, 45 k-points): 1.9 min on 16 vCPUs (AMD EPYC).", "phono3py and FourPhonon, phonon Boltzmann transport with three-phonon scattering and randomly sampled four-phonon processes, after a fit of force constants to given forces (28 atoms, 225 three-phonon q-points): 4.7 min on 16 vCPUs (AMD EPYC).", "Together these used 6.3 vCPU-hours."]}}